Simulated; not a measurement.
{"formula": "TiRu4Si3", "space_group": "Pmmm", "property": "electric field gradients and quadrupole couplings", "method": {"name": "r²SCAN", "program": "dft", "known_error": "In our tests on 74 crystals, 83 quadrupole couplings of various elements lay typically 10% from the measured ones, and within 25% four times in five, though small ones can be far off."}, "notes": ["The gradients are for atoms at rest. Vzz is the tensor's principal value of largest size. A coupling is the size of eQVzz/h, for the isotope's tabulated quadrupole moment Q (Stone, IAEA, INDC(NDS)-0833, 2021). A site's number counts its element's sites in the structure's order."], "caution": "Some of these results are doubtful; see the notes after them.", "values": {"sites": {"Ti": {"Vzz_1e21_V_per_m2": -3.34, "asymmetry": 0.43, "Vzz_axis": "along a", "isotope": "49Ti", "quadrupole_coupling_size_MHz": 19.9, "highest_NQR_line_MHz": 4.19}, "Ru1": {"Vzz_1e21_V_per_m2": -0.94, "asymmetry": 0.43, "isotope": "101Ru", "quadrupole_coupling_size_MHz": 10.5, "highest_NQR_line_MHz": 3.04}, "Ru2": {"Vzz_1e21_V_per_m2": 3.75, "asymmetry": 0.32, "isotope": "101Ru", "quadrupole_coupling_size_MHz": 41.7, "highest_NQR_line_MHz": 12.3}, "Ru3": {"Vzz_1e21_V_per_m2": -2.35, "asymmetry": 0.95, "isotope": "101Ru", "quadrupole_coupling_size_MHz": 26.2, "highest_NQR_line_MHz": 6.97}, "Si1": {"Vzz_1e21_V_per_m2": 0.81, "asymmetry": 0.75}, "Si2": {"Vzz_1e21_V_per_m2": 1.12, "asymmetry": 0.0}}}, "structure": {"cell": {"a": 2.969, "b": 4.16, "c": 8.294}, "sites": [["Ti", "1a", 0, 0, 0], ["Ru", "1f", 0.5, 0.5, 0], ["Ru", "1h", 0.5, 0.5, 0.5], ["Ru", "2s", 0.5, 0, 0.2577], ["Si", "1c", 0, 0, 0.5], ["Si", "2r", 0, 0.5, 0.2493]], "relaxed_in": "r²SCAN", "starting_structure": "a calculated one from the Alexandria database"}, "ground_state": {"method": "r²SCAN", "program": "dft", "energy_above_hull_meV_per_atom": 62, "magnetic_order": "none"}, "notes_on_the_results": {"notes": ["At Ru1, Ru2, Ru3, Si1 and Si2, a coarser mesh of k-points may change the gradient by up to a quarter, or by 0.04 × 10²¹ V/m² where it is small.", "Where the asymmetry is near 1, Vzz's sign and axis say little."]}, "run_times": {"this_property": ["r²SCAN single point with electric field gradients, 2 runs (8 atoms): 11 s (1,836 k-points) and 20 s (3,724 k-points) on 16 vCPUs."]}}